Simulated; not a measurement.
{"formula": "La2Au3Zn2", "space_group": "Cmcm", "property": "optical response and colour of a metal", "method": {"name": "r²SCAN", "program": "dft", "known_error": "In our tests on 21 metals, its reflectance near 633 nm missed the measured one by 4 percentage points in the median, but by 19 to 28 in copper, TiN and AuAl₂, and in an earlier test by 38 in VN."}, "notes": ["The spectrum is that of independent particles, without local fields or spin–orbit coupling. The free electrons' damping isn't calculated, but taken as 0.1 eV. The transitions between bands are smeared by 0.1 eV, and their lifetimes, which would smooth peaks and dips, are left out.", "A reflectance is a flat surface's at normal incidence, and the colour is that of its mirror reflection in daylight. They and ε are means over polarisations. The film is free-standing and has that mean ε, and the sunlight is AM1.5G. The sphere is far smaller than the wavelength, and a value for a range is a mean over photon energy.", "r²SCAN puts the filled d bands of Au too high, so any transitions from them begin too low, in a true metal by some tenths of an eV. r²SCAN misplaces the f levels of La, so the transitions from or to them are unreliable.", "The lowest plasmon is taken as the first energy at which ε₁ rises through zero with an ε₂ under 2, or under 5 if that zero is sharp. The strongest peak of energy loss can lie far higher. Over 8 eV ε₁ often grazes zero, so the plasmon can be many eV wide, and another zero could have counted. Its energy hasn't been tested against measurement."], "values": {"unscreened_plasma_energy_of_free_electrons_eV": 3.31, "least_unscreened_plasma_energy_over_polarisations_eV": 2.19, "polarisation_of_plasmon_and_onset": "along a", "lowest_plasmon_eV": 12.26, "interband_onset_eV": null, "reflectance_percent": {"450 nm": 53, "550 nm": 58, "633 nm": 60, "650 nm": 62}, "permittivity_at_633_nm": {"ε1": -6.7, "ε2": 14}, "interband_ε2": {"0.5 eV": 114, "0.75 eV": 65, "1 eV": 45, "1.25 eV": 30, "1.5 eV": 20, "2 eV": 14, "3 eV": 8.5, "5 eV": 7.7}, "plasmonic_quality_−ε1/ε2_at_633_nm": 0.49, "colour_CIELAB": {"L*": 80, "a*": 0, "b*": 5, "C*": 5}, "sunlight_absorbed_by_an_opaque_piece_percent": 35, "daylight_through_a_10_nm_film_percent": 32, "width_of_hyperbolic_range_eV": 0.0, "absorption_of_a_small_sphere_in_water_um2_per_um3": {"400 to 700 nm": 24, "700 to 1350 nm": 4.8}, "mean_interband_ε2_from_800_to_2500_nm": 50}, "structure": {"cell": {"a": 4.242, "b": 19.84, "c": 7.513}, "sites": [["La", "4c", 0, 0.0589, 0.25], ["La", "4c", 0, 0.8415, 0.25], ["Au", "4c", 0, 0.2249, 0.25], ["Au", "8f", 0, 0.4345, 0.0588], ["Zn", "8f", 0, 0.3091, 0.5639]], "relaxed_in": "r²SCAN", "starting_structure": "a calculated one from the Alexandria database"}, "ground_state": {"method": "r²SCAN", "program": "dft", "energy_above_hull_meV_per_atom": 15, "magnetic_order": "none"}, "notes_on_the_results": {"notes": ["The free electrons' plasma energy is 3.31 eV (4.4 along a, 2.2 along b and 2.9 along c). The plasmon is given for light polarised along a, where the crystal conducts best. That polarisation's ε₁ first rises through zero at 3.68 eV, but with an ε₂ of 5.4 that is too damped to count as a plasmon. The lowest zero that is sharp, or has little loss, is the plasmon at 12.26 eV.", "Up to 8 eV, the mean ε₂ of the transitions between bands has a local peak of 8.0 at 4.9 eV. For light polarised along a, the ε₂ of the transitions between bands is already over 1 at 0.3 eV, the lowest energy that is looked at, so no onset is given. A clear window, in which it stays under 1 just above the plasmon, is looked for only where the plasmon lies under 5 eV.", "At 633 nm, depending on the polarisation, it reflects 64% along a, 60% along b and 55% along c, a contrast of 9 points.", "Between 0.5 and 5 eV, a small sphere of it in water absorbs with its most prominent peak at 3.48 eV, where its cross-section for each volume is 59 μm² per μm³ and ε is −2.0 + 5.3i for the polarisation that absorbs most. The sphere's plasmon needs ε₁ near −3.5 and a small ε₂.", "From 4.16 eV to 4.98 eV, ε₁ is negative for one polarisation and positive for another, and that is the widest of several such stretches. But to count as hyperbolic it has to be larger in size than ε₂ in both, and no such range is 0.05 eV wide. Within that stretch it comes nearest at 4.84 eV, where ε is 2.1 + 8.9i along a, 0.32 + 7.5i along b and −1.7 + 7.6i along c."]}, "run_times": {"this_property": ["r²SCAN single point with independent-particle optics (14 atoms, 200 k-points, 100-point k-mesh for the optics, 243 bands, k·p interpolation between the k-points): 3.5 min on 4 vCPUs (AMD EPYC)."]}}